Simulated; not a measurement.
{"material": "amorphous Si₇₃H₁₈O₉ at 2.255 g/cm³", "family": "covalent amorphous films", "design": {"base": "Si", "second": "H", "second_percent": 18, "third": "O", "third_percent": 9, "fourth": null, "fourth_percent": 0, "packing": 99}, "nominal_atomic_percent": {"H": 18.0, "O": 9.0, "Si": 73.0}, "method": "One cell of this glass, which learned potentials quenched from the melt and DFT then relaxed. One cell's values scatter about the glass's. Springs hindered gas molecules from forming while it was hot, and O from bonding to C or H. The density is an input. So fast a quench leaves far more dangling bonds than a real film has, and the composition may really crystallise or unmix. VASP then calculated the cells in r²SCAN+rVV10 at one k-point, without spin. A cell counts as relaxed if no force is over 0.15 eV/Å. A learned potential proposes how the ions follow a strain or a field, and directions in which it slides are pinned. That can leave one cell's modulus a fifth too high. The moduli are Voigt's averages, an upper bound. Neighbours are counted within 0.4 Å of the sum of their covalent radii but not across four-membered rings, and their means are over the atoms other than hydrogen. The mean bond length averages each kind of bond's median, and leaves out bonds to hydrogen. The formation energy is from the elements' crystals and molecules, whose runs had their own cutoff and k-meshes, with no correction. The electrons' responses are plain r²SCAN's. The spectrum is of independent electrons on a finer mesh, with the empty bands raised by HSE06's shift. The index is at 633 nm, from ε∞ in a finite field, with that spectrum's dispersion. A defect's absorption can pull a cell's index below √ε∞.", "check_against_measurements": {"summary": "Against measurements on deposited films, at their measured densities, this method's mean error, and its root-mean-square error in a change, were: Young's modulus 15% high and 31% (9 cases, and 4 with no value); index 31% high and 76% (10 cases, and 7 with no value); dielectric constant κ 4% low and 23% (13 cases, and 1 with no value). Over amorphous materials of all sorts, they were 1% high and 2% for 50 bond lengths, and 1% high and 13% for 53 coordination numbers. The index did no better than predicting no change. No formation energy or thermal conductivity was compared.", "properties": {"Young's modulus": {"bar": "missed, with an error in a change of 31%, against a bar of 22% and 143% for predicting no change", "least_change_taken_as_resolved": "37%"}, "dielectric constant κ": {"bar": "missed, with an error in a change of 23%, against a bar of 15% and 40% for predicting no change", "least_change_taken_as_resolved": "27%"}, "mean bond length": {"bar": "missed, with an error in a change of 2.7% among films, against a bar of 2% and 22% for predicting no change", "least_change_taken_as_resolved": "4%"}, "mean coordination number": {"bar": "missed, with an error in a change of 13% (15% among films), against a bar of 10% and 69% for predicting no change", "least_change_taken_as_resolved": "17%"}}, "failed": {"refractive index": "an error in a change of 76%, against a bar of 3.5% and 18% for predicting no change"}}, "atoms_in_the_cell": {"H": 20, "O": 10, "Si": 82}, "density_g_per_cm3": 2.255, "youngs_modulus_gpa": 100.567, "mean_coordination": 3.783, "mean_bond_length_angstrom": 2.258, "formation_energy_ev_per_atom": -0.141, "pressure_gpa": 2.559, "static_dielectric_constant": 13.447, "refractive_index": 3.592, "bulk_modulus_gpa": 67.257, "shear_modulus_gpa": 40.201, "electronic_dielectric_constant": 11.076, "hse06_gap_between_levels_at_gamma_ev": 0.825, "failures": [], "structure_from_the_learned_potential": {"cubic_cell_side_angstrom": 12.228, "positions_angstrom": {"H": [[4.943, 3.933, 0.188], [4.09, 8.174, 4.902], [1.674, 4.968, 0.183], [8.854, 3.356, 8.786], [2.453, 8.149, 6.258], [6.083, 4.842, 2.411], [4.053, 6.167, 3.942], [1.116, 3.627, 10.49], [3.491, 9.838, 7.535], [10.62, 2.3, 1.731], [6.232, 5.789, 4.127], [12.207, 3.806, 1.133], [1.924, 8.572, 4.041], [4.26, 9.49, 9.771], [0.628, 6.922, 6.441], [1.26, 8.431, 1.713], [4.803, 7.662, 11.483], [6.537, 6.385, 10.225], [5.014, 3.491, 10.089], [3.893, 11.705, 2.681]], "O": [[1.245, 10.868, 3.433], [4.243, 2.249, 1.822], [7.528, 3.927, 11.329], [6.525, 6.099, 0.287], [2.153, 2.447, 0.166], [3.769, 9.383, 1.068], [6.676, 2.025, 0.56], [7.106, 1.739, 10.061], [4.169, 6.192, 1.458], [1.892, 0.897, 2.234]], "Si": [[6.501, 8.202, 8.252], [1.748, 2.321, 6.546], [2.608, 2.255, 1.719], [5.116, 6.49, 10.64], [2.118, 3.978, 3.089], [4.881, 12.086, 8.368], [6.183, 10.733, 11.496], [10.01, 7.143, 2.266], [8.497, 11.929, 7.803], [2.142, 3.858, 11.528], [11.206, 9.508, 5.703], [8.76, 3.8, 3.698], [4.452, 6.909, 8.464], [8.9, 9.325, 5.17], [5.607, 11.043, 4.866], [10.105, 2.394, 11.413], [0.272, 11.267, 4.708], [10.727, 2.635, 3.187], [10.951, 4.154, 0.427], [0.272, 11.89, 8.133], [3.148, 6.039, 2.765], [2.611, 5.104, 8.441], [7.687, 2.276, 11.494], [6.799, 1.347, 8.494], [11.518, 9.743, 12.003], [0.682, 6.123, 9.356], [6.421, 8.206, 2.599], [7.079, 8.117, 6.029], [10.804, 0.665, 4.34], [1.501, 7.659, 2.962], [11.351, 0.434, 11.393], [8.183, 2.558, 6.482], [3.276, 0.83, 9.836], [2.803, 10.556, 0.391], [5.393, 9.744, 1.227], [5.585, 10.063, 9.36], [10.256, 3.0, 9.188], [1.695, 0.014, 6.298], [10.531, 0.902, 8.115], [11.329, 11.533, 1.234], [12.216, 4.275, 3.918], [5.41, 8.785, 4.612], [4.118, 12.218, 6.159], [4.379, 4.351, 11.121], [9.385, 9.941, 8.772], [8.639, 4.766, 5.85], [8.582, 0.243, 3.801], [8.651, 8.946, 2.875], [9.04, 11.123, 1.913], [3.102, 2.779, 8.456], [2.909, 5.372, 6.111], [5.398, 11.661, 2.629], [7.237, 2.12, 4.348], [3.138, 3.327, 5.021], [7.819, 11.308, 5.622], [9.888, 6.277, 7.149], [11.787, 6.548, 3.623], [2.878, 8.483, 7.637], [8.188, 11.718, 12.057], [1.33, 9.866, 10.917], [6.728, 5.917, 5.511], [7.914, 5.323, 12.064], [5.787, 6.128, 1.751], [11.559, 9.803, 7.966], [12.09, 3.646, 6.201], [8.717, 7.667, 8.777], [5.293, 3.007, 7.533], [1.309, 11.613, 1.971], [9.308, 6.727, 10.824], [5.366, 1.244, 1.161], [4.337, 12.201, 11.743], [5.039, 2.077, 5.39], [10.775, 7.658, 0.178], [5.076, 5.268, 6.944], [0.993, 8.461, 9.012], [11.402, 4.81, 8.111], [1.148, 12.106, 10.22], [10.438, 2.007, 6.156], [11.556, 7.247, 5.789], [9.901, 10.86, 10.806], [9.179, 5.048, 1.751], [11.489, 5.863, 11.186]]}}, "structure_relaxed_by_dft": {"cubic_cell_side_angstrom": 12.228, "positions_angstrom": {"H": [[4.947, 3.918, 0.273], [4.1, 8.092, 4.935], [1.695, 5.0, 0.167], [8.77, 3.404, 8.77], [2.443, 8.25, 6.208], [6.115, 4.825, 2.422], [4.06, 6.145, 3.886], [1.146, 3.616, 10.478], [3.483, 9.859, 7.574], [10.725, 2.328, 1.69], [6.163, 5.785, 4.146], [0.066, 3.871, 1.149], [1.992, 8.58, 3.955], [4.19, 9.349, 9.887], [0.675, 6.99, 6.455], [1.238, 8.39, 1.639], [4.839, 7.61, 11.488], [6.514, 6.248, 10.17], [5.041, 3.415, 10.192], [3.833, 11.644, 2.715]], "O": [[1.257, 10.831, 3.427], [4.183, 2.231, 1.858], [7.525, 3.797, 11.412], [6.556, 6.044, 0.264], [2.105, 2.444, 0.179], [3.748, 9.346, 1.029], [6.628, 2.059, 0.726], [6.999, 1.637, 10.234], [4.185, 6.134, 1.417], [1.845, 0.87, 2.245]], "Si": [[6.476, 8.19, 8.248], [1.848, 2.366, 6.55], [2.548, 2.237, 1.737], [5.105, 6.441, 10.621], [2.098, 3.964, 3.104], [4.783, 11.978, 8.454], [6.189, 10.701, 11.521], [10.012, 7.18, 2.296], [8.426, 12.033, 7.758], [2.148, 3.857, 11.545], [11.183, 9.564, 5.682], [8.752, 3.79, 3.599], [4.408, 6.905, 8.447], [8.867, 9.363, 5.168], [5.555, 11.023, 4.869], [10.13, 2.466, 11.433], [0.293, 11.274, 4.689], [10.753, 2.632, 3.154], [11.047, 4.202, 0.418], [0.23, 11.928, 8.155], [3.149, 6.004, 2.712], [2.661, 5.076, 8.403], [7.714, 2.105, 11.66], [6.661, 1.191, 8.709], [11.421, 9.78, 11.958], [0.704, 6.125, 9.346], [6.386, 8.177, 2.591], [7.069, 8.138, 6.023], [10.832, 0.637, 4.266], [1.527, 7.651, 2.901], [11.359, 0.512, 11.42], [8.515, 2.735, 6.008], [3.231, 0.827, 9.886], [2.779, 10.523, 0.357], [5.373, 9.721, 1.229], [5.487, 9.969, 9.446], [10.17, 3.06, 9.202], [1.678, 0.049, 6.319], [10.477, 0.954, 8.155], [11.3, 11.549, 1.237], [12.207, 4.288, 3.95], [5.381, 8.759, 4.602], [4.111, 12.193, 6.214], [4.399, 4.308, 11.188], [9.309, 10.023, 8.773], [8.713, 4.966, 5.737], [8.583, 0.247, 3.766], [8.606, 8.957, 2.869], [9.006, 11.127, 1.885], [3.23, 2.754, 8.472], [3.009, 5.426, 6.047], [5.342, 11.631, 2.634], [7.196, 2.11, 4.157], [3.21, 3.339, 4.99], [7.773, 11.353, 5.589], [9.948, 6.372, 7.145], [11.811, 6.569, 3.624], [2.849, 8.51, 7.605], [8.128, 11.839, 12.077], [1.267, 9.854, 10.916], [6.705, 5.945, 5.506], [7.92, 5.228, 12.037], [5.805, 6.094, 1.724], [11.493, 9.846, 7.959], [12.183, 3.679, 6.232], [8.7, 7.687, 8.802], [5.449, 2.946, 7.546], [1.296, 11.575, 1.958], [9.31, 6.657, 10.809], [5.312, 1.228, 1.208], [4.336, 12.18, 11.756], [5.088, 2.055, 5.413], [10.708, 7.695, 0.172], [5.134, 5.217, 6.989], [0.954, 8.478, 8.985], [11.388, 4.82, 8.121], [1.102, 12.116, 10.25], [10.656, 1.939, 6.134], [11.617, 7.322, 5.777], [9.851, 10.984, 10.791], [9.258, 5.091, 1.705], [11.544, 5.933, 11.209]]}}, "run_times": ["melt and quenches on learned NEPs in LAMMPS, and an anneal on PET-MAD-S 1.6, 6 runs (111 to 112 atoms): 6,945 to 14,576 s each on 4 vCPUs (AMD EPYC).", "r²SCAN+rVV10 relaxation in VASP, 6 runs (111 to 112 atoms): 700 to 1,402 s each on 16 vCPUs (AMD EPYC, Intel Xeon).", "r²SCAN response to a field in VASP, 2 runs (111 to 112 atoms): 2,200 to 2,841 s each on 16 vCPUs (AMD EPYC).", "r²SCAN+rVV10 force constants in VASP, 2 runs (111 to 112 atoms): 754 to 1,634 s each on 16 vCPUs (AMD EPYC).", "r²SCAN+rVV10 elastic constants in VASP, 6 runs (111 to 112 atoms): 1,068 to 1,833 s each on 16 vCPUs (AMD EPYC, Intel Xeon).", "HSE06 levels in VASP, 4 runs (111 to 112 atoms): 145 to 1,057 s each on 16 vCPUs (AMD EPYC, Intel Xeon).", "r²SCAN optical spectrum in VASP, 4 runs (111 to 112 atoms): 513 to 1,178 s each on 16 vCPUs (AMD EPYC, Intel Xeon).", "r²SCAN response to a field in VASP, with no result, 2 runs: 94 to 95 s each on 16 vCPUs (AMD EPYC)."]}